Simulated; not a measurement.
{"material": "Si₀.₈₇₅Sn₀.₁₂₅/Si₀.₁₅₆₂₅Ge₀.₈₄₃₇₅ on Si₀.₂₅Ge₀.₇₅(001)", "family": "junctions of silicon, germanium and tin", "design": {"substrate": "Si0.25Ge0.75", "face": "001", "first": "Si0.875Sn0.125", "second": "Si0.15625Ge0.84375"}, "junction": "Si₀.₈₇₅Sn₀.₁₂₅/Si₀.₁₅₆₂₅Ge₀.₈₄₃₇₅ on Si₀.₂₅Ge₀.₇₅(001)", "substrate": "Si0.25Ge0.75", "face": "001", "method": "VASP. Each layer is strained to the substrate's lattice and relaxed in r²SCAN+rVV10. Its band edges are HSE06's, plus the shift that spin–orbit coupling gives the valence edge in r²SCAN. A superlattice of the two, relaxed in r²SCAN, lines them up. An alloy's conduction edge is the centre of its lowest unfolded valley. Its valence edge comes from the centre of its cell's three top levels, split again by the standard three-band formula, with its parents' calculated splitting under this strain and the cell's own strength of spin–orbit coupling.", "check_against_measurements": {"summary": "Against 19 measured junctions on (001), the barrier for holes missed by 0.10 eV on average, which passed narrowly. Most were measured by only one laboratory each, 17 have pure silicon as one side, and only three differ in tin, by up to 10%. The four barriers for electrons all join silicon to alloys with at most 35% germanium, so those in germanium-rich or tin alloys are unchecked, as are junctions of germanium with its tin alloys, the (110) face and the gaps.", "properties": {"barrier for holes": {"bar": "met", "least_change_taken_as_resolved": "0.2 eV"}, "barrier for electrons": {"bar": "missed, with only four measured junctions against the six needed, though those were 0.05 eV off on average", "least_change_taken_as_resolved": "0.2 eV"}}}, "limits": "The atoms are at rest and the interfaces abrupt. Each layer is taken as coherent and uniform, whether or not it could be grown so. This method's gaps are mostly too small, by up to about 0.3 eV in cubic III–V compounds, 0.5 in cubic II–VI ones and 0.9 in ZnO, so it can close a narrow gap that is really open. Against the centre of the top levels in cells of 256 atoms, in r²SCAN without spin–orbit coupling, an alloy's valence edge was mostly within 0.04 eV, but up to 0.12 too low in alloys of very unlike anions, whose highest, partly localised level lay up to 0.18 above it. The small cell also mixes the valleys, so the conduction edge can lie 0.3 eV above the cell's lowest level, and is then uncertain by about 0.1.", "definition": "A barrier is the step in energy that a carrier meets in passing from the first layer into the second, as the mean of the superlattice's two interfaces. For electrons it is the second layer's conduction edge less the first's, and for holes the first layer's valence edge less the second's.", "barriers_eV": {"HSE06": {"electrons": 0.477, "holes": -0.31}, "HSE06 with spin–orbit coupling": {"electrons": 0.477, "holes": -0.346}}, "alignment_as_calculated": "of type II, with electrons in the first layer and holes in the second, whose edges lie 0.42 eV apart", "first_layer": {"material": "Si0.875Sn0.125", "cell": "one special quasirandom structure of 32 atoms", "unstrained_a_by_Vegards_law_A": 5.569, "mean_strain_in_plane_percent": 0.48, "strain_along_growth_axis_percent": -0.49, "mean_tensile_stress_in_plane_GPa": 0.9, "mean_bond_lengths_A": {"Si–Si": 2.378, "Si–Sn": 2.54, "Sn–Sn": 2.696}, "band_gap_eV": {"HSE06": 0.817, "HSE06 with spin–orbit coupling": 0.768}, "HSE06_valleys_above_conduction_edge_eV": {"Δ": [0.15, 0.15, 0.0], "X": [0.2, 0.24, 0.06], "L": [0.84, 0.82, 0.84, 0.83], "Γ": [1.83]}, "splitting_of_top_two_valence_bands_from_its_parents_under_this_strain_eV": 0.044, "small_cells_own_highest_level_above_the_valence_edge_eV": 0.029, "structure_before_relaxing": {"cell_A": [[7.914, 0.0, 0.0], [0.0, 7.914, 0.0], [0.0, 0.0, 11.087]], "symbols": ["Si", "Si", "Si", "Si", "Si", "Si", "Si", "Si", "Si", "Si", "Si", "Si", "Si", "Si", "Si", "Si", "Si", "Si", "Si", "Sn", "Si", "Sn", "Si", "Sn", "Si", "Si", "Si", "Si", "Si", "Si", "Sn", "Si"], "positions_A": [[0.0, 0.0, 0.693], [1.978, 0.0, 2.079], [1.978, 1.978, 3.465], [0.0, 1.978, 4.851], [0.0, 0.0, 6.237], [1.978, 0.0, 7.623], [1.978, 1.978, 9.009], [0.0, 1.978, 10.395], [0.0, 3.957, 0.693], [1.978, 3.957, 2.079], [1.978, 5.935, 3.465], [0.0, 5.935, 4.851], [0.0, 3.957, 6.237], [1.978, 3.957, 7.623], [1.978, 5.935, 9.009], [0.0, 5.935, 10.395], [3.957, 0.0, 0.693], [5.935, 0.0, 2.079], [5.935, 1.978, 3.465], [3.957, 1.978, 4.851], [3.957, 0.0, 6.237], [5.935, 0.0, 7.623], [5.935, 1.978, 9.009], [3.957, 1.978, 10.395], [3.957, 3.957, 0.693], [5.935, 3.957, 2.079], [5.935, 5.935, 3.465], [3.957, 5.935, 4.851], [3.957, 3.957, 6.237], [5.935, 3.957, 7.623], [5.935, 5.935, 9.009], [3.957, 5.935, 10.395]]}, "structure_after_relaxing": {"cell_A": [[7.914, 0.0, 0.0], [0.0, 7.914, 0.0], [0.0, 0.0, 11.083]], "symbols": ["Si", "Si", "Si", "Si", "Si", "Si", "Si", "Si", "Si", "Si", "Si", "Si", "Si", "Si", "Si", "Si", "Si", "Si", "Si", "Sn", "Si", "Sn", "Si", "Sn", "Si", "Si", "Si", "Si", "Si", "Si", "Sn", "Si"], "positions_A": [[0.022, 0.002, 0.693], [1.942, -0.017, 2.106], [1.864, 1.993, 3.343], [0.04, 1.993, 4.788], [0.132, -0.009, 6.078], [1.927, -0.04, 7.615], [1.868, 1.977, 8.901], [0.03, 2.006, 10.402], [0.042, 3.968, 0.717], [1.943, 3.97, 2.105], [1.957, 5.911, 3.463], [0.021, 5.916, 4.814], [0.026, 3.964, 6.176], [1.944, 3.99, 7.622], [1.948, 5.931, 9.04], [0.132, 5.928, 10.516], [3.937, -0.086, 0.82], [5.974, -0.038, 2.079], [6.052, 1.975, 3.369], [3.924, 1.989, 4.799], [3.81, -0.115, 6.211], [5.968, 0.067, 7.519], [6.062, 2.105, 8.992], [3.943, 1.998, 10.405], [3.922, 4.049, 0.844], [5.975, 3.992, 2.082], [5.958, 5.934, 3.491], [3.934, 5.906, 4.829], [3.942, 4.047, 6.307], [5.979, 3.905, 7.522], [5.939, 5.834, 9.15], [3.809, 5.924, 10.531]]}}, "second_layer": {"material": "Si0.15625Ge0.84375", "cell": "one special quasirandom structure of 32 atoms", "unstrained_a_by_Vegards_law_A": 5.616, "mean_strain_in_plane_percent": -0.36, "strain_along_growth_axis_percent": 0.15, "mean_tensile_stress_in_plane_GPa": -0.4, "mean_bond_lengths_A": {"Ge–Ge": 2.44, "Si–Ge": 2.4, "Si–Si": 2.362}, "band_gap_eV": {"HSE06": 0.984, "HSE06 with spin–orbit coupling": 0.899}, "HSE06_valleys_above_conduction_edge_eV": {"L": [0.0, 0.02, 0.01, 0.01], "Δ": [0.02, 0.02, 0.05], "X": [0.14, 0.15, 0.17], "Γ": [0.44]}, "splitting_of_top_two_valence_bands_from_its_parents_under_this_strain_eV": 0.033, "small_cells_own_highest_level_above_the_valence_edge_eV": -0.0, "structure_before_relaxing": {"cell_A": [[7.914, 0.0, 0.0], [0.0, 7.914, 0.0], [0.0, 0.0, 11.27]], "symbols": ["Si", "Ge", "Ge", "Ge", "Si", "Ge", "Ge", "Ge", "Ge", "Ge", "Ge", "Ge", "Si", "Ge", "Ge", "Ge", "Ge", "Ge", "Si", "Si", "Ge", "Ge", "Ge", "Ge", "Ge", "Ge", "Ge", "Ge", "Ge", "Ge", "Ge", "Ge"], "positions_A": [[0.0, 0.0, 0.704], [1.978, 0.0, 2.113], [1.978, 1.978, 3.522], [0.0, 1.978, 4.931], [0.0, 0.0, 6.339], [1.978, 0.0, 7.748], [1.978, 1.978, 9.157], [0.0, 1.978, 10.565], [0.0, 3.957, 0.704], [1.978, 3.957, 2.113], [1.978, 5.935, 3.522], [0.0, 5.935, 4.931], [0.0, 3.957, 6.339], [1.978, 3.957, 7.748], [1.978, 5.935, 9.157], [0.0, 5.935, 10.565], [3.957, 0.0, 0.704], [5.935, 0.0, 2.113], [5.935, 1.978, 3.522], [3.957, 1.978, 4.931], [3.957, 0.0, 6.339], [5.935, 0.0, 7.748], [5.935, 1.978, 9.157], [3.957, 1.978, 10.565], [3.957, 3.957, 0.704], [5.935, 3.957, 2.113], [5.935, 5.935, 3.522], [3.957, 5.935, 4.931], [3.957, 3.957, 6.339], [5.935, 3.957, 7.748], [5.935, 5.935, 9.157], [3.957, 5.935, 10.565]]}, "structure_after_relaxing": {"cell_A": [[7.914, 0.0, 0.0], [0.0, 7.914, 0.0], [0.0, 0.0, 11.249]], "symbols": ["Si", "Ge", "Ge", "Ge", "Si", "Ge", "Ge", "Ge", "Ge", "Ge", "Ge", "Ge", "Si", "Ge", "Ge", "Ge", "Ge", "Ge", "Si", "Si", "Ge", "Ge", "Ge", "Ge", "Ge", "Ge", "Ge", "Ge", "Ge", "Ge", "Ge", "Ge"], "positions_A": [[-0.005, 0.008, 0.718], [1.951, 0.006, 2.1], [1.994, 1.974, 3.545], [-0.027, 1.979, 4.944], [-0.003, 0.005, 6.32], [1.955, 0.008, 7.698], [1.965, 1.974, 9.132], [-0.001, 1.95, 10.569], [-0.006, 3.948, 0.716], [1.977, 3.951, 2.122], [1.964, 5.94, 3.521], [-0.001, 5.935, 4.968], [-0.003, 3.952, 6.321], [1.951, 3.949, 7.704], [1.969, 5.94, 9.127], [-0.005, 5.963, 10.576], [3.961, 0.004, 0.709], [5.962, 0.032, 2.123], [5.922, 1.974, 3.544], [3.984, 1.974, 4.894], [3.962, 0.031, 6.298], [5.96, 0.004, 7.704], [5.948, 1.974, 9.132], [3.957, 1.978, 10.532], [3.962, 3.953, 0.709], [5.935, 3.926, 2.147], [5.948, 5.941, 3.521], [3.957, 5.94, 4.914], [3.962, 3.927, 6.298], [5.964, 3.953, 7.711], [5.945, 5.94, 9.127], [3.961, 5.936, 10.538]]}}, "superlattice_before_relaxing": {"cell_A": [[7.914, 0.0, 0.0], [0.0, 7.914, 0.0], [0.0, 0.0, 33.498]], "symbols": ["Si", "Si", "Si", "Si", "Si", "Si", "Si", "Si", "Si", "Si", "Si", "Si", "Si", "Si", "Si", "Si", "Si", "Si", "Si", "Sn", "Si", "Sn", "Si", "Sn", "Si", "Si", "Si", "Si", "Si", "Si", "Sn", "Si", "Si", "Si", "Si", "Si", "Si", "Si", "Si", "Si", "Si", "Si", "Si", "Sn", "Si", "Si", "Si", "Si", "Si", "Ge", "Ge", "Ge", "Si", "Ge", "Ge", "Ge", "Ge", "Ge", "Ge", "Ge", "Si", "Ge", "Ge", "Ge", "Ge", "Ge", "Si", "Si", "Ge", "Ge", "Ge", "Ge", "Ge", "Ge", "Ge", "Ge", "Ge", "Ge", "Ge", "Ge", "Si", "Ge", "Ge", "Ge", "Ge", "Ge", "Ge", "Ge", "Ge", "Ge", "Si", "Si", "Ge", "Ge", "Ge", "Ge"], "positions_A": [[0.022, 0.002, 0.693], [1.942, 7.897, 2.106], [1.864, 1.993, 3.343], [0.04, 1.993, 4.788], [0.132, 7.905, 6.078], [1.927, 7.874, 7.615], [1.868, 1.977, 8.901], [0.03, 2.006, 10.402], [0.042, 3.968, 0.717], [1.943, 3.97, 2.105], [1.957, 5.911, 3.463], [0.021, 5.916, 4.814], [0.026, 3.964, 6.176], [1.944, 3.99, 7.622], [1.948, 5.931, 9.04], [0.132, 5.928, 10.516], [3.937, 7.828, 0.82], [5.974, 7.876, 2.079], [6.052, 1.975, 3.369], [3.924, 1.989, 4.799], [3.81, 7.799, 6.211], [5.968, 0.067, 7.519], [6.062, 2.105, 8.992], [3.943, 1.998, 10.405], [3.922, 4.049, 0.844], [5.975, 3.992, 2.082], [5.958, 5.934, 3.491], [3.934, 5.906, 4.829], [3.942, 4.047, 6.307], [5.979, 3.905, 7.522], [5.939, 5.834, 9.15], [3.809, 5.924, 10.531], [0.022, 0.002, 11.776], [1.942, 7.897, 13.189], [1.864, 1.993, 14.426], [0.04, 1.993, 15.871], [0.042, 3.968, 11.8], [1.943, 3.97, 13.188], [1.957, 5.911, 14.547], [0.021, 5.916, 15.897], [3.937, 7.828, 11.903], [5.974, 7.876, 13.162], [6.052, 1.975, 14.452], [3.924, 1.989, 15.882], [3.922, 4.049, 11.927], [5.975, 3.992, 13.166], [5.958, 5.934, 14.574], [3.934, 5.906, 15.912], [7.909, 0.008, 17.342], [1.951, 0.006, 18.724], [1.994, 1.974, 20.17], [7.887, 1.979, 21.569], [7.911, 0.005, 22.945], [1.955, 0.008, 24.323], [1.965, 1.974, 25.757], [7.913, 1.95, 27.194], [7.908, 3.948, 17.341], [1.977, 3.951, 18.746], [1.964, 5.94, 20.146], [7.913, 5.935, 21.593], [7.91, 3.952, 22.946], [1.951, 3.949, 24.329], [1.969, 5.94, 25.752], [7.909, 5.963, 27.201], [3.961, 0.004, 17.334], [5.962, 0.032, 18.747], [5.922, 1.974, 20.169], [3.984, 1.974, 21.519], [3.962, 0.031, 22.923], [5.96, 0.004, 24.328], [5.948, 1.974, 25.757], [3.957, 1.978, 27.157], [3.962, 3.953, 17.334], [5.935, 3.926, 18.771], [5.948, 5.941, 20.146], [3.957, 5.94, 21.539], [3.962, 3.927, 22.923], [5.964, 3.953, 24.336], [5.945, 5.94, 25.752], [3.961, 5.936, 27.163], [7.909, 0.008, 28.591], [1.951, 0.006, 29.973], [1.994, 1.974, 31.419], [7.887, 1.979, 32.818], [7.908, 3.948, 28.59], [1.977, 3.951, 29.995], [1.964, 5.94, 31.395], [7.913, 5.935, 32.842], [3.961, 0.004, 28.583], [5.962, 0.032, 29.996], [5.922, 1.974, 31.418], [3.984, 1.974, 32.768], [3.962, 3.953, 28.583], [5.935, 3.926, 30.02], [5.948, 5.941, 31.395], [3.957, 5.94, 32.788]]}, "superlattice_after_relaxing": {"cell_A": [[7.914, 0.0, 0.0], [0.0, 7.914, 0.0], [0.0, 0.0, 33.498]], "symbols": ["Si", "Si", "Si", "Si", "Si", "Si", "Si", "Si", "Si", "Si", "Si", "Si", "Si", "Si", "Si", "Si", "Si", "Si", "Si", "Sn", "Si", "Sn", "Si", "Sn", "Si", "Si", "Si", "Si", "Si", "Si", "Sn", "Si", "Si", "Si", "Si", "Si", "Si", "Si", "Si", "Si", "Si", "Si", "Si", "Sn", "Si", "Si", "Si", "Si", "Si", "Ge", "Ge", "Ge", "Si", "Ge", "Ge", "Ge", "Ge", "Ge", "Ge", "Ge", "Si", "Ge", "Ge", "Ge", "Ge", "Ge", "Si", "Si", "Ge", "Ge", "Ge", "Ge", "Ge", "Ge", "Ge", "Ge", "Ge", "Ge", "Ge", "Ge", "Si", "Ge", "Ge", "Ge", "Ge", "Ge", "Ge", "Ge", "Ge", "Ge", "Si", "Si", "Ge", "Ge", "Ge", "Ge"], "positions_A": [[-0.009, -0.038, 0.739], [1.968, 7.888, 2.056], [1.862, 2.002, 3.279], [0.062, 1.995, 4.769], [0.144, 7.892, 6.041], [1.927, 7.869, 7.597], [1.865, 1.979, 8.879], [0.036, 2.012, 10.385], [-0.02, 3.982, 0.716], [1.969, 3.969, 1.996], [1.997, 5.894, 3.403], [0.033, 5.907, 4.749], [0.036, 3.97, 6.146], [1.943, 3.992, 7.604], [1.949, 5.929, 9.023], [0.14, 5.926, 10.503], [3.974, 7.94, 0.758], [5.955, 7.894, 2.1], [6.058, 1.973, 3.393], [3.905, 1.992, 4.776], [3.804, 7.801, 6.192], [5.974, 0.065, 7.493], [6.064, 2.108, 8.975], [3.937, 2.008, 10.392], [3.983, 3.922, 0.724], [5.952, 3.963, 2.09], [5.925, 5.926, 3.471], [3.929, 5.898, 4.825], [3.938, 4.041, 6.296], [5.985, 3.906, 7.499], [5.938, 5.831, 9.14], [3.8, 5.918, 10.523], [0.027, 0.007, 11.751], [1.935, 7.91, 13.18], [1.856, 1.966, 14.483], [-0.027, 1.948, 15.872], [0.057, 3.969, 11.797], [1.929, 3.971, 13.246], [1.94, 5.957, 14.579], [-0.017, 5.971, 15.932], [3.926, 7.83, 11.882], [5.974, 7.878, 13.117], [6.049, 1.976, 14.392], [3.976, 1.978, 15.873], [3.901, 4.052, 11.941], [5.981, 4.002, 13.136], [5.971, 5.948, 14.536], [3.969, 5.948, 15.869], [7.892, 0.017, 17.27], [1.927, -0.01, 18.696], [1.997, 1.978, 20.129], [7.889, 1.981, 21.55], [7.912, 0.019, 22.96], [1.957, 0.014, 24.338], [1.966, 1.975, 25.783], [7.916, 1.95, 27.231], [7.896, 3.944, 17.256], [1.952, 3.974, 18.714], [1.928, 5.942, 20.148], [7.916, 5.937, 21.636], [7.912, 3.941, 22.961], [1.953, 3.944, 24.344], [1.968, 5.939, 25.771], [7.912, 5.96, 27.237], [3.974, -0.112, 17.366], [5.983, 0.013, 18.746], [5.919, 1.979, 20.143], [3.981, 1.977, 21.502], [3.96, 0.032, 22.919], [5.958, 0.008, 24.342], [5.948, 1.974, 25.784], [3.956, 1.977, 27.182], [3.97, 4.08, 17.354], [5.958, 3.951, 18.758], [5.981, 5.941, 20.167], [3.952, 5.941, 21.52], [3.96, 3.928, 22.92], [5.962, 3.948, 24.348], [5.947, 5.939, 25.772], [3.961, 5.933, 27.19], [7.913, 0.007, 28.636], [1.961, 0.005, 30.024], [2.003, 1.966, 31.492], [7.88, 1.967, 32.88], [7.912, 3.945, 28.644], [1.991, 3.944, 30.053], [1.991, 5.939, 31.45], [7.901, 5.935, 32.836], [3.959, 0.006, 28.61], [5.953, 0.035, 30.031], [5.916, 1.963, 31.475], [3.995, 1.962, 32.867], [3.961, 3.945, 28.615], [5.924, 3.917, 30.068], [5.925, 5.944, 31.426], [3.973, 5.944, 32.889]]}, "run_times": ["r²SCAN+rVV10 relaxation of a strained layer in VASP, 2 runs (32 atoms): 1,511 to 4,111 s each on 16 vCPUs (AMD EPYC, Intel Xeon).", "r²SCAN and HSE06 levels of a strained layer in VASP, 2 runs (32 atoms): 1,026 to 4,453 s each on 16 vCPUs (AMD EPYC, Intel Xeon).", "r²SCAN levels of a strained layer, without and with spin–orbit coupling, in VASP, 2 runs (32 atoms): 593 to 752 s each on 16 vCPUs (AMD EPYC).", "r²SCAN relaxation of the superlattice in VASP (96 atoms): 954 s on 60 vCPUs (AMD EPYC)."]}